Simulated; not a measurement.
{"formula": "GaTeSe2", "space_group": "Pm", "property": "orbital make-up of the electronic states", "method": {"name": "r²SCAN+rVV10, with Löwdin's projections of the states", "program": "our DFT code", "known_error": "In our tests on 61 crystals, our DFT code and VASP agreed within 0.05 eV on a centre and 1 point on a share nine times in ten, but another choice of orbitals often changes a share by 10 to 60% of itself, and typically moves a centre by 0.1 eV, or by 0.3 for an early metal's d and 0.7 for a metal's p."}, "notes": ["Our DFT code projects the states on free atoms' orbitals, made orthogonal by Löwdin's method, and our own script averages over energy, so counts and shares are approximate.", "A shell's centre is the mean energy of the middle 80% of its filled states, over all its element's atoms, and its marks are the means around their 10% and 90% points. Its count includes its share of the bonds, so a formally empty shell has one too.", "Energies are from the valence-band top, and states are counted down to −17 eV. A shell may have gaps between its marks, so its centre is a mean and needn't be a level. Weight in a distant band can pull a mark far out, and the centre too.", "The shares of the highest filled and the lowest empty state are means over any states that are degenerate with them. Those within 0.3 eV can differ, since a flatter band nearby can outweigh that state.", "The rest of the states lies in shells that aren't named, such as most elements' outer s, or in no orbital, as between the atoms.", "These states are calculated without spin–orbit coupling, which would split Se 4p and Te 5p.", "The remaining notes are on the crystal's structure and ground state.", "Without spin–orbit coupling, a narrow gap in r²SCAN+rVV10 of a compound of Sb, Te, Hg or Tl can be too wide as well as too narrow."], "structure": {"cell": {"a": 6.653, "b": 3.958, "c": 9.073, "beta": 103.33}, "sites": [["Ga", "1a", 0, 0, 0], ["Ga", "1a", 0.5023, 0, 0.7205], ["Te", "1b", 0.0999, 0.5, 0.3556], ["Te", "1b", 0.2773, 0.5, 0.0795], ["Se", "1a", 0.4026, 0, 0.4429], ["Se", "1a", 0.8583, 0, 0.7404], ["Se", "1a", 0.8192, 0, 0.2008], ["Se", "1b", 0.3194, 0.5, 0.7813]], "relaxed_in": "r²SCAN+rVV10", "starting_structure": "a calculated one from the Alexandria database"}, "values": {"filled_shells": {"Ga 4s": {"electrons_per_atom": 1.1, "centre_eV": -7.31, "lower_mark_eV": -13.5, "upper_mark_eV": -4.3}, "Ga 4p": {"electrons_per_atom": 1.8, "centre_eV": null, "lower_mark_eV": null, "upper_mark_eV": -1.6}, "Te 5s": {"electrons_per_atom": 1.9, "centre_eV": -11.2, "lower_mark_eV": -14.1, "upper_mark_eV": -5.1}, "Te 5p": {"electrons_per_atom": 3.7, "centre_eV": -3.4, "lower_mark_eV": -7.1, "upper_mark_eV": -1.1}, "Se 4p": {"electrons_per_atom": 4.4, "centre_eV": -2.67, "lower_mark_eV": -5.8, "upper_mark_eV": -0.8}}, "shares_within_0.3_eV_of_the_valence_band_top_percent": {"Se 4p": 84, "Te 5p": 13, "Ga 4p": 2, "the rest": 1}, "shares_within_0.3_eV_of_the_conduction_band_bottom_percent": {"Te 5p": 49, "Se 4p": 28, "Ga 4p": 7, "Ga 4s": 4, "Te 5s": 2, "the rest": 10}, "shares_of_the_highest_filled_state_percent": {"Se 4p": 90, "Te 5p": 8, "Ga 4p": 2, "the rest": 1}, "shares_of_the_lowest_empty_state_percent": {"Te 5p": 51, "Se 4p": 27, "Ga 4p": 5, "Ga 4s": 5, "Te 5s": 2, "the rest": 10}}, "ground_state": {"method": "r²SCAN+rVV10", "program": "our DFT code", "energy_above_hull_meV_per_atom": 97, "magnetic_order": "none"}, "notes_on_the_results": {"notes": ["Part of Ga 4p lies far down, among the s bands, which pull its lower mark down to −13.4 eV, and can pull its centre too, which comes out at −5.70 eV, so neither is given as a value."]}, "run_times": {"this_property": ["Our DFT code, r²SCAN+rVV10 single point with density of states (8 atoms, 160 k-points, 882-point k-mesh for the density of states): 46 s on 16 vCPUs (AMD EPYC)."]}}